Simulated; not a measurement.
{"film": "amorphous In–Ga oxide (In:Ga = 1:1)", "defect": "one added H", "method": "Plane-wave PAW DFT in VASP 6.6.1, with the potentials In_d, Ga_d_GW, Zn, O and H, at 450 eV, in a periodic amorphous cell of about 72 metal atoms, made self-consistent at the one k-point (¼, ¼, ¼). Each run begins with a rough one in PBEsol, which in a charged cell gives a BRMIX warning, as it starts from neutral atoms. Every run is a single point at a structure that r²SCAN relaxed in our DFT code, in a cell that a learned potential had quenched. A defect's structure is a minimum from a search about one site. It needn't be the lowest there, nor its charge the stable one. The cell has one defect for about 100 O, and a uniform background cancels any charge. Its O are matched to the perfect film's by the least movement, which also names any vacant site, and a distance from the defect is from the nearest of that site and its H. r²SCAN and LAK are meta-GGAs, and HSE06 is a screened hybrid. A shift is a core electron's binding energy, as XPS sees it, less its element's mean in the perfect cell. An initial-state shift has no hole, and is that of the depth of r²SCAN's 1s level, for the metals too. A shift with the hole comes from the cost in total energy of taking an electron from one atom's O 1s, In 3d, Ga 2p or Zn 2p shell and out of the cell, while the valence electrons relax, without spin, and the atoms and the other core electrons are held. That cost less the 1s level's depth is set against its mean over eight O, or two atoms of that metal, drawn at random from the perfect cell, and the difference is added to the initial-state shift. A defect's cell is aligned with the perfect one on the levels of the half of the atoms that lie furthest from the defect. The atoms described are any hydroxyl's O, the nearest metal to any H on metal and, where electrons are trapped, the nearby metal or pair of metals whose spheres gain most s electrons in r²SCAN. Beside an H, those must also match the metals that hold the electrons in our DFT code. If that leaves no O or no metal, the most changed one is added, which is that within 4 Å whose 1s level the defect moves most, up or down. In, Ga and Zn count as bonded to O within 2.65, 2.35 and 2.5 Å, and to H within 2.45, 2.2 and 2.25, and H to O within 1.3.", "film's_making": "The film is modelled by 8 cubic, periodic and stoichiometric cells of 180 atoms, with no surface and no hydrogen of their own. A learned potential cooled each from a melt, at 10 K/ps from 1,900 to 700 K, at no pressure. r²SCAN relaxed the cells to zero pressure, though a cube keeps a shear stress of about 1 GPa, and aged them: it put a vacancy (neutral, and +2) or a proton at each O, or a hydride beside each metal atom, relaxed, undid that and relaxed again, and kept any form that was over 0.04 eV lower with no O–O or metal–metal bond. A wider search can still find lower ones. A sputtered or ALD film isn't made so, and its structure may differ.", "known_errors": "An initial-state shift can have the wrong sign beside a defect: in our first 450 or so defects, r²SCAN's hole added 0.4 to 1.0 eV at a hydroxyl, and took 0.3 to 1.0 eV from a metal with trapped electrons, 0.2 ± 0.1 from a hydride's metal and 0.1 ± 0.2 from an O beside a vacancy. Beside a charged defect that was alone, with no free carriers, the shifts would be roughly 0.2 eV higher for each positive charge and lower for each negative one, which can be 100% of them, and that isn't added. The few drawn atoms leave the zero of the shifts with a hole unsure by about 0.04 eV, or 8% of a shift of 0.5 eV. In five defects' cells, a cutoff of 600 eV or four k-points moved r²SCAN's shifts by at most 0.01 eV, or 2% of their mean size. Between gases, such shifts were within about 5% of those of PySCF with all electrons, though each metal had only two or three gases. No larger cell was tried, and no second code has repeated a film.", "lab_check": "Against hydroxyls' measured O 1s shifts in eight crystalline hydroxides and oxyhydroxides, r²SCAN's were 14% (0.16 eV) off on average, mostly too small, which passes our bar of 25%. LAK's and HSE06's were 12% off. In amorphous InGaZnO₄, ZnGa₂O₄ and ZnAl₂O₄, seven separations of O 1s from a metal's line, less the same in that metal's own oxide, were 92% (0.23 eV) off in r²SCAN, which misses that bar, though the sources themselves scatter by 0.1 to 0.3 eV. The shifts of metal–metal bonds in GaSe and InSe had the right sign and were 33% too small, but are too few for a test. No shift at a vacancy or a hydride was checked.", "series": "XPS shifts: added H atoms in amorphous In–Ga oxide (In:Ga = 1:1)", "cell": {"name": "cell 8, site 73", "atoms_with_no_defect": "In36 Ga36 O108", "side_Å": 13.16, "film's_density_g/cm³": 6.02}, "charge": "−1", "hydrogen_is": "a hydroxyl", "atoms_within_4_Å_of_the_defect_or_described_below,_by_their_numbers_in_this_cell,_xyz_in_Å": "H 180: 0.00 0.00 0.00; O 177: 0.52 -0.10 -0.82; O 73: -0.72 -1.41 1.04; Ga 46: 2.39 0.26 -0.23; In 16: 0.58 -2.36 -0.44; O 122: 1.80 0.91 1.43; In 35: -1.68 1.98 0.12; O 97: -2.60 0.29 -0.98; O 96: 2.60 -1.56 -0.31; Ga 45: 0.76 1.57 -2.51; O 98: -0.96 2.20 -1.93; In 12: -2.70 -1.77 0.33; Ga 62: -0.27 -1.70 2.77; O 84: 2.38 1.61 -1.58; In 27: 0.86 2.86 1.35; O 92: -0.11 0.13 -3.34; Ga 47: -1.86 0.59 -2.82; O 162: -1.64 -2.74 -1.28; Ga 64: 2.04 0.10 3.08; O 167: 1.59 -1.67 3.06", "about_this_form": ["Its H is bonded as at charge +1, and metals nearby trap the two further electrons. Except in Ga-rich films with no In, such forms nearly always lie over their site's form at +1 in HSE06, even with the Fermi level at the conduction edge.", "The film doesn't go back once this defect is undone, so its changes include a lasting rearrangement."], "atoms": [{"line": "O 1s of atom 177", "is": "a hydroxyl's O", "neighbours_(and_how_many_O_each_metal_has)": "Ga at 1.99 Å (5 O), In at 2.29 Å (6 O); H at 0.971 Å", "from_the_defect_Å": 0.97, "in_the_perfect_film": "In at 2.06 Å (5 O), In at 2.11 Å (5 O), In at 2.14 Å (6 O)", "moved_from_there_Å": 3.55, "initial-state_shift_in_r²SCAN_eV": 0.11, "of_which_the_change_from_the_perfect_film_eV": 0.41, "shift_with_the_hole_eV": {"r²SCAN": 0.65, "LAK": 0.74, "HSE06": 0.61}}, {"line": "In 3d of atom 35", "is": "a metal with a share of the trapped electrons", "neighbours": "O at 2.11, 2.18, 2.22 and 2.32 Å; nearest metal In at 2.96 Å", "from_the_defect_Å": 2.6, "in_the_perfect_film": "O at 2.06, 2.07, 2.11, 2.13 and 2.20 Å; nearest metal Ga at 3.14 Å", "moved_from_there_Å": 0.32, "s_electrons_gained_in_r²SCAN": 0.12, "initial-state_shift_in_r²SCAN_eV": 0.29, "of_which_the_change_from_the_perfect_film_eV": 0.4, "shift_with_the_hole_eV": {"r²SCAN": -0.28, "LAK": -0.33, "HSE06": -0.29}}, {"line": "In 3d of atom 27", "is": "a metal with a share of the trapped electrons", "neighbours": "O at 2.15, 2.17, 2.18 and 2.23 Å; nearest metal In at 2.96 Å", "from_the_defect_Å": 3.28, "in_the_perfect_film": "O at 2.11, 2.11, 2.13, 2.14 and 2.21 Å; nearest metal Ga at 3.31 Å", "moved_from_there_Å": 0.14, "s_electrons_gained_in_r²SCAN": 0.09, "initial-state_shift_in_r²SCAN_eV": 0.61, "of_which_the_change_from_the_perfect_film_eV": 0.34, "shift_with_the_hole_eV": {"r²SCAN": 0.08, "LAK": 0.03, "HSE06": 0.09}}], "other_atoms_within_4_Å": {"columns": "the atom (and its neighbours), its distance from the defect in Å, its initial-state shift in r²SCAN, and the change in that from the perfect film, in eV", "rows": ["O 73 (In2Ga) 1.90 0.07 -0.14", "Ga 46 (5 O, was 4 O) 2.42 -0.28 -0.45", "In 16 (6 O, was 5 O) 2.47 0.15 -0.14", "O 122 (InGa2) 2.47 0.12 -0.23", "O 97 (In3Ga) 2.79 0.38 -0.25", "O 96 (InGa2) 3.04 -0.56 -0.52", "Ga 45 (4 O) 3.05 0.06 -0.15", "O 98 (InGa3, was InGa2) 3.08 -0.20 -0.03", "In 12 (6 O) 3.24 0.19 0.04", "Ga 62 (4 O) 3.26 -0.10 -0.02", "O 84 (Ga3) 3.28 0.54 -0.37", "O 92 (InGa2) 3.34 -0.29 -0.49", "Ga 47 (5 O) 3.43 -0.05 -0.16", "O 162 (In3Ga) 3.44 0.51 -0.06", "Ga 64 (4 O) 3.70 -0.16 -0.09", "O 167 (InGa2) 3.84 0.48 0.04"]}, "initial-state_shifts_in_r²SCAN_of_the_cell's_107_O_other_than_a_hydroxyl's": {"mean_change_from_the_perfect_film_of_the_9_within_4_Å_eV": -0.23, "greatest_eV": {"here": 0.89, "at_the_same_sites_in_the_perfect_film": 0.91}, "number_over_+0.8_eV": {"here": 1, "at_the_same_sites_in_the_perfect_film": 3}}, "rough_addition_to_the_shifts_beside_the_defect_if_it_were_alone,_with_no_background_or_free_carriers,_as_a_point_charge_in_the_film's_calculated_static_permittivity_eV": -0.2, "mean_seconds_for_one_hole_on_16_vCPUs,_with_the_last_two_starting_from_r²SCAN's_orbitals": {"the start in PBEsol": 255, "r²SCAN": 395, "LAK": 499, "HSE06": 2794}, "run_times": ["r²SCAN ground state, with core levels and field gradients, in VASP, 2 runs (180 to 181 atoms): 702 to 1,131 s each on 16 vCPUs (AMD EPYC, Intel Xeon).", "single points with a core hole in r²SCAN, then LAK, then HSE06, in VASP, 3 runs (181 atoms): 3,552 to 4,151 s each on 16 vCPUs (AMD EPYC, Intel Xeon).", "LAK ground state, with core levels and field gradients, in VASP (181 atoms): 1,147 s on 16 vCPUs (Intel Xeon).", "HSE06 ground state, with core levels and field gradients, in VASP (181 atoms): 3,994 s on 16 vCPUs (AMD EPYC)."]}